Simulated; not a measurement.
{"material": "amorphous Si₆₈Al₁₉Zr₁₃ oxide", "nominal_atomic_percent": {"Al": 6.54, "O": 65.58, "Si": 23.41, "Zr": 4.48}, "how_its_cells_were_made": "The learned potential PET-MAD-S 1.6 cooled 6 melts of about 99 atoms (starting temperature 3600 to 4500 K) at 79 to 98 K/ps, with its pressure corrected to DFT's, to 45% of their starting temperature, and then to 300 K in a few ps. VASP, in r²SCAN+rVV10 without spin, then relaxed each glass's atoms and volume at 0 K. Springs kept the hot anions from pairing. So fast a quench leaves more disorder than a real glass has, and the composition may really crystallise or unmix.", "cell": "Number 1 of 6. One cell's values scatter about the glass's.", "atoms_in_the_cell": {"Al": 6, "O": 65, "Si": 23, "Zr": 5}, "structure": {"method": "A learned potential's quench, last relaxed in r²SCAN+rVV10 by our DFT code.", "cubic_cell_side_angstrom": 11.544, "positions_angstrom": {"Al": [[4.25, 8.41, 0.91], [5.89, 1.59, 10.05], [3.55, 8.25, 3.52], [11.51, 7.07, 0.18], [0.01, 7.09, 8.95], [1.07, 0.22, 6.4]], "O": [[10.93, 8.26, 4.93], [3.3, 3.46, 6.6], [8.21, 0.23, 2.38], [9.77, 0.81, 8.72], [4.57, 9.83, 11.54], [2.06, 1.31, 5.56], [0.68, 5.86, 1.13], [6.41, 0.94, 4.11], [0.93, 10.15, 5.93], [4.63, 6.06, 7.48], [9.2, 5.22, 8.52], [5.63, 10.82, 2.17], [7.09, 9.87, 3.95], [5.8, 4.72, 0.06], [2.03, 6.05, 6.15], [1.16, 10.51, 11.51], [10.84, 4.03, 10.24], [0.64, 10.13, 3.31], [6.82, 2.13, 6.74], [6.51, 3.46, 4.44], [4.14, 6.87, 0.17], [0.82, 5.5, 8.59], [5.19, 2.53, 2.2], [10.64, 10.14, 9.91], [3.71, 4.95, 9.95], [7.21, 2.68, 10.51], [0.81, 8.06, 10.24], [1.28, 1.35, 2.18], [10.76, 1.54, 3.75], [1.92, 3.37, 9.24], [8.65, 0.05, 10.93], [11.42, 3.69, 2.4], [8.83, 0.1, 4.89], [2.4, 4.16, 2.47], [4.43, 1.07, 6.72], [9.47, 6.37, 6.15], [8.8, 8.88, 6.29], [11.23, 3.0, 7.96], [8.97, 2.7, 5.31], [6.16, 0.56, 8.72], [5.54, 8.56, 7.96], [6.54, 11.04, 6.41], [4.1, 2.25, 4.35], [5.78, 0.72, 0.02], [7.77, 3.23, 1.36], [11.0, 8.64, 0.66], [2.89, 2.96, 0.12], [0.85, 0.59, 8.09], [3.5, 6.53, 3.89], [4.45, 2.48, 9.59], [1.89, 8.17, 4.49], [10.44, 6.52, 10.35], [8.31, 10.08, 8.81], [8.38, 4.99, 11.06], [7.3, 6.86, 7.61], [10.84, 1.05, 6.27], [10.95, 7.91, 7.61], [7.59, 4.56, 6.53], [2.84, 8.93, 1.95], [5.27, 8.25, 2.4], [3.47, 0.31, 1.37], [10.35, 1.66, 1.13], [5.84, 6.53, 9.73], [4.41, 9.57, 4.3], [0.87, 5.78, 3.78]], "Si": [[8.41, 5.74, 7.18], [4.89, 11.19, 0.79], [9.61, 5.12, 10.07], [3.29, 3.34, 10.18], [3.46, 2.01, 5.85], [0.09, 9.45, 10.95], [0.4, 3.96, 9.05], [0.64, 9.24, 4.66], [5.64, 9.62, 3.25], [0.96, 4.9, 2.4], [5.97, 0.81, 7.16], [7.23, 3.92, 0.02], [5.75, 7.0, 8.19], [9.31, 11.04, 9.6], [5.64, 2.31, 3.72], [7.47, 3.18, 5.73], [11.33, 2.07, 2.33], [11.02, 1.38, 7.92], [2.06, 6.49, 4.6], [9.81, 1.37, 5.01], [7.62, 11.42, 3.83], [10.06, 7.9, 6.25], [4.88, 5.8, 10.81]], "Zr": [[8.4, 1.36, 0.83], [1.77, 10.73, 1.79], [2.95, 5.08, 7.57], [7.24, 9.47, 7.32], [3.19, 2.43, 1.98]]}}, "density": {"method": "The volume that VASP's r²SCAN+rVV10 gave after the learned potential's quench.", "known_error": "It was 4% from the measured density (root mean square) in 45 oxide glasses and dense films.", "caution": "Some of these results are doubtful; see the notes after them.", "g_per_cm3": 2.49, "notes_on_the_results": {"caution": ["In this cell, 7% of the volume lies over 2.2 Å from any atom, where another cell of this glass has 0%. Such holes can put the density, the conductivity and the dielectric constants far under a dense film's."]}}, "thermal_conductivity": {"method": "Calculated by the harmonic theory of Allen and Feldman, in r²SCAN+rVV10 without spin, by our plane-wave PAW DFT code. That relaxed the cell's atoms again at its volume, to 0.003 eV/Å, and found its force constants by perturbation theory, at 500 eV and Γ. They were interpolated to 4×4×4 wavevectors, with the long-ranged forces of the Born charges. A mode's diffusivity sums its couplings to the others by the heat flux, and we gave that sum's delta function a Gaussian's standard deviation of 1.4 meV, which is four spacings of the lower half of the modes. The modes have Bose–Einstein statistics, and the structure is frozen at every temperature. Anharmonicity, the long free paths of sound waves, any electrons' heat and a film's interfaces are left out.", "known_error": "It usually reads low, and it failed its check on films. For about 55 bulk oxide glasses at room temperature, it gave a median 0.8 of the measured value, and 0.65 to 1.1 for eight in ten. About a quarter of those were measured as diffusivities, which we multiplied by our own heat capacities. For 19 oxide and nitride films the median was 0.8 too, but that range was 0.5 to 1.6, and it predicted the changes between one laboratory's films no better than assuming none. In–Zn and In–Ga–Zn oxides read 0.45 to 0.75, and no oxide of Hf or Zr could be checked. Other temperatures are nearly unchecked, and the cold values can be much lower still, as Si₃N₄'s was at 100 K.", "at_300_k_w_per_m_k": 0.747, "along_x_y_and_z_at_300_k_w_per_m_k": [0.779, 0.827, 0.635], "by_temperature_w_per_m_k": {"100 K": 0.419, "150 K": 0.549, "200 K": 0.635, "250 K": 0.698, "300 K": 0.747, "400 K": 0.816, "500 K": 0.861, "600 K": 0.89}}, "dielectric_response": {"method": "Perturbation theory in r²SCAN+rVV10 by our DFT code, on a shifted 2×2×2 mesh, with the ions' part from the harmonic modes at Γ. One soft mode can dominate that part in a cell.", "known_error": "These weren't themselves checked against measurements. In 356 oxide cells both constants were a median 2% above those of a method in VASP, whose static constant erred by about 25% against measured oxides. That one was 1.6 to 1.8 times too high for five of nine films with much La or Zr, and only 0.4 to 0.6 of the four highest measured constants, those of Nb₂O₅, SrTa₂O₆, LaLuO₃ and a bismuth borate.", "electronic_dielectric_constant": 2.34, "static_dielectric_constant": 5.04, "mean_born_charges_e": {"Al": 2.55, "O": -1.71, "Si": 3.26, "Zr": 4.24}}, "run_times": ["r²SCAN+rVV10 relaxation, perturbation theory with a field and Allen–Feldman sums in our DFT code (99 atoms): 415 s on 16 vCPUs (AMD EPYC)."]}